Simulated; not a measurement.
{"formula": "Hf2NbNi", "space_group": "P4/mmm", "property": "plasma frequency and Fermi velocity", "method": {"name": "r²SCAN", "program": "The DFT code and BoltzTraP2 26.3.1", "known_error": "In our tests on 28 metals, its plasma frequencies missed the measured ones by 13% in the median and were mostly too high, most of all in the magnets Fe and FeSn, at 1.7 and 2.6 times the measured."}, "notes": ["BoltzTraP2 interpolated the bands from 654 irreducible k-points. The sums over the Fermi surface are at 300 K, without spin–orbit coupling. The plasma frequency is Drude's, unscreened. All electrons are taken to have one mean free path λ, which isn't calculated. Correlations that make electrons heavier are left out."], "structure": {"cell": {"a": 3.16, "c": 7.182}, "sites": [["Hf", "2g", 0, 0, 0.2754], ["Nb", "1c", 0.5, 0.5, 0], ["Ni", "1d", 0.5, 0.5, 0.5]], "relaxed_in": "r²SCAN", "starting_structure": "a calculated one from the Alexandria database"}, "values": {"plasma_frequency_eV": 4.69, "rms_fermi_velocity_1e5_m_per_s": 4.09, "resistivity_times_mean_free_path_1e-16_ohm_m2": 9.7, "lowest_plasma_frequency_eV": 3.23, "highest_plasma_frequency_eV": 5.27, "resistivity_times_mean_free_path_along_best_axis_1e-16_ohm_m2": 7.78, "resistivity_times_mean_free_path_along_worst_axis_1e-16_ohm_m2": 19.1}, "ground_state": {"method": "r²SCAN", "program": "dft", "energy_above_hull_meV_per_atom": 97, "magnetic_order": "none"}, "notes_on_the_results": {"notes": ["The plasma frequency is 5.27 eV in the ab plane and 3.23 along c, with a root mean square of 4.69. On their own k-mesh, these sums have 0.90 states per eV and atom at the Fermi level.", "The resistivity times λ is 7.78 × 10⁻¹⁶ Ω m² in the ab plane and 19.1 along c, with a harmonic mean of 9.70."]}, "run_times": {"this_property": ["r²SCAN single point with band energies, 5 runs (4 atoms, 600 k-points): from 9 s (bands at 105 k-points) to 16 s (bands at 654 k-points) on 4 vCPUs (AMD EPYC), summing to 59 s.", "BoltzTraP2, band interpolation and Boltzmann transport, 3 runs (4 atoms, 5 bands): from 4 s (105 irreducible k-points) to 7 s (654 irreducible k-points) on 4 vCPUs (Intel Xeon), summing to 16 s.", "Together these used 5.0 vCPU-minutes."]}}